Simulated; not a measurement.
{"formula": "NdPd2Si2", "space_group": "I4/mmm", "property": "relaxed structure and formation energy", "method": {"name": "r²SCAN", "program": "our DFT code", "known_error": "On compounds of trivalent lanthanides with 4f in the core in our tests, it missed measured volumes by 1.5% and five formation enthalpies by 0.1 eV per atom on average. Its competing phases and elements may have used one too. Put on one zero, their energies agreed within 0.13 meV per atom in nine of ten, but about one magnetic run in fifty ended in another state."}, "notes": ["A learned potential took the relaxation's first steps, and DFT finished it. No distortion of lower symmetry was looked for, except any that an order of spins or orbitals brings, so the crystal may be unstable against one.", "The hull is built from a list of measured and predicted phases of these elements, in the same method. Most of those were relaxed by a learned potential and then loosely by DFT, which in a few left the potential's cell as it was.", "The states at the Fermi level are averaged over about 0.1 eV.", "Nd is calculated as trivalent, with its 4f electrons held in the core, so their moment and levels are left out. Its PAW file is pslibrary's, regenerated with an added f projector that was set by agreement with VASP.", "Holding 4f in the core leaves false steps in formation energy from one lanthanide to the next. The energy above the hull mostly cancels these steps. A frozen 4f shell overstates the lanthanides' contraction. In our r²SCAN tests against measured cells, insulators' volumes were typically 2% too large with Pr or Nd and 1 to 2% too small with Dy to Tm, against 0.5% too large with Y, La or Lu."], "caution": "Some of these results are doubtful; see the notes after them.", "values": {"formation_energy_eV_per_atom": -0.976, "energy_above_hull_meV_per_atom": 0, "band_gap_eV": 0.0, "states_at_fermi_level_per_eV_per_atom": 0.42, "unenhanced_sommerfeld_coefficient_mJ_per_K2_per_mol_of_atoms": 1.0, "density_g_per_cm3": 7.76, "volume_Å3_per_atom": 17.68, "magnetic_order_without_4f_moments": "none", "dimensions_of_bonding": 3, "is_polar": false, "nearest_neighbours_Å": {"Si–Si": 2.38, "Pd–Si": 2.47, "Nd–Si": 3.21}, "neighbours": {"Nd": "8 Si at 3.21 Å and 8 Pd at 3.26 Å [2 more Si at 3.77 Å]", "Pd": "4 Si at 2.47 Å, 4 Pd at 2.99 Å and 4 Nd at 3.26 Å", "Si": "1 Si at 2.38 Å, 4 Pd at 2.47 Å and 4 Nd at 3.21 Å [1 more Nd at 3.77 Å]"}, "lowest_mixture_of_other_formulas": [{"formula": "NdPd3Si2", "space_group": "C2/m", "share_of_atoms": 0.4, "formation_energy_eV_per_atom": -0.908, "structure_is_from": "Alexandria"}, {"formula": "Nd2Pd3Si5", "space_group": "Ibam", "share_of_atoms": 0.333, "formation_energy_eV_per_atom": -0.858, "structure_is_by_analogy": true}, {"formula": "Nd2Pd3Si3", "space_group": "Pmmn", "share_of_atoms": 0.267, "formation_energy_eV_per_atom": -0.981, "structure_is_by_analogy": true}], "energy_above_that_mixture_meV_per_atom": -65}, "structure": {"cell": {"a": 4.223, "c": 9.918}, "sites": [["Nd", "2a", 0, 0, 0], ["Pd", "4d", 0, 0.5, 0.25], ["Si", "4e", 0, 0, 0.38]], "relaxed_in": "r²SCAN", "before_relaxation": {"source": "a calculated one from the Materials Project", "space_group": "I4/mmm", "cell": {"a": 4.221, "c": 9.937}, "sites": [["Nd", "2a", 0, 0, 0], ["Pd", "4d", 0, 0.5, 0.25], ["Si", "4e", 0, 0, 0.3806]]}}, "notes_on_the_results": {"notes": ["The formation energy is relative to double hcp Nd, fcc Pd (ferromagnetic in r²SCAN, unlike the real metal; the moments lower it by about 10 meV per atom) and diamond Si.", "Learned potentials relaxed some other structures of this formula and put them higher, and DFT didn't calculate them, so one may still be lower. The nearest is in space group P4/nmm, and is estimated to lie about 35 meV per atom higher.", "The relaxed crystal is itself among the listed phases, one from the Materials Project, and the Materials Project or the COD lists a sample in its space group.", "No lower state came from starting with parallel spins."]}, "run_times": {"relaxation_and_ground_state": ["The learned potential PET-OMat, first guess at the structure, which DFT may not use (5 atoms): 7 s on 4 vCPUs (AMD EPYC).", "Our DFT code, r²SCAN single point, 5 runs (5 atoms): from 6 s (400 k-points, light settings) to 10 s (972 k-points) on 4 vCPUs (AMD EPYC), summing to 39 s.", "Our DFT code, r²SCAN relaxation (5 atoms, 512 k-points, 5 steps): 10 s on 4 vCPUs (AMD EPYC).", "Our DFT code, r²SCAN single point with band energies (5 atoms, 512 k-points, bands at 210 k-points): 11 s on 4 vCPUs (AMD EPYC).", "Together these used 4.5 vCPU-minutes."]}}